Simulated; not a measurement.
{"reaction": "Ca(OEt)2 → CaH(OEt) + MeCHO", "what": "β-Hydride elimination from OEt in diethoxocalcium, in the gas", "ligands": {"OEt": "ethoxo"}, "about": "Each species is calculated as one uncharged molecule in vacuum, in its lowest form found, whatever its form in a real solid, liquid or vapour. Molecules are chosen to fill series, and some have never been made.", "series": ["β-Hydride elimination from OEt in M(OEt)2, in the gas", "β-Hydride elimination from X in CaX2, in the gas"], "method": {"program": "The DFT code, in Gaussian basis sets, with all electrons and scalar relativity (X2C).", "structures": "Shapes, conformers and spins were searched with the learned potential OrbMol-v2. The lowest few of each spin were then relaxed in PBE0-D3(BJ), which also gave the harmonic vibrations. That used x2c-TZVPPall on C and H, and the energies' basis on other atoms.", "energies": "Single points on those structures, each with a search for lower electronic states, in x2c-TZVPPall (quadruple zeta from K on) with added diffuse functions, and with no counterpoise correction. Open shells are unrestricted, and so is a singlet where that lowers it. Each species has the spin that is lowest in ωB97M-V, which is the main method. ωB97M(2) is a double hybrid.", "CCSD(T)": "On restricted Hartree–Fock orbitals, in x2c-TZVPPall, plus MP2's change on going to x2c-QZVPPall with added diffuse functions. Hf to Hg instead have cc-pwCVTZ-PP and cc-pwCVQZ-PP, with core potentials. The valence is correlated, with any shells just under it, and the rest is frozen. It isn't extrapolated to a complete basis.", "thermal_terms": "An ideal gas at 1 bar, of rigid rotors with PBE0-D3(BJ)'s unscaled harmonic vibrations. The entropy of modes under about 100 cm⁻¹ is damped by Grimme's formula. Only one conformer counts, so entropies and free energies of floppy molecules are rough. All the methods share these terms, and the spin–orbit shift.", "charges_and_bond_orders": "Intrinsic charges and spin populations come from the DFT code's own form of intrinsic atomic orbitals, and bond orders are Wiberg–Mayer indices in similar orbitals.", "spin_orbit_coupling": "Only degenerate radicals' first-order lowering is counted, from their PBE0 orbitals, or for a free atom from the DFT code's built-in PBE atom."}, "check_against_measurements": "This kind of step is unchecked, as the check had no such case. On 16 measured enthalpies of reductive elimination (of H2, CH4, SiH4 or a halogen, mostly from groups 13 and 14), ωB97M-V is off by a mean of 11 kJ/mol (3.7%), and passes the marks that were set beforehand.", "check_of_the_search": "Of 139 random reactions that were searched again, with 2.5 times the effort and other random starts, 0 of 263 species and 2 of 32 saddles came out over 4 kJ/mol lower. The largest fall in a barrier was 41 kJ/mol (13%). The reaction enthalpies moved by a mean of 0.1 kJ/mol (0.04%). That leaves out 1 whose repeat hadn't ended.", "products_less_reactants": {"enthalpy_at_298_K_kJ_per_mol": {"ωB97M-V": 217.5, "PBE0-D3(BJ)": 229.2, "r²SCAN-D4": 230.8, "ωB97M(2)": 223.0, "CCSD(T)": 227.2}, "agreement": "The 5 values agree on its sign. They span 13 kJ/mol, or 6% of ωB97M-V's.", "its_parts_kJ_per_mol": {"ωB97M-V electronic energy": 241.6, "spin–orbit shift": 0.0, "PBE0-D3(BJ) zero-point energy": -26.8, "heating to 298 K": 2.6}, "PBE0-D3(BJ)_entropy_at_298_K_J_per_mol_K": 168, "ωB97M-V_Gibbs_energy_at_1_bar_kJ_per_mol": {"298 K": 167, "500 K": 131, "700 K": 95}, "D3(BJ)_dispersion's_part_of_PBE0's_value_kJ_per_mol": 4.8}, "barrier": {"path": "One step, in the reactant's spin, in which a hydrogen moves from the ligand's β carbon to the centre, through a four-membered ring. No other mechanism was searched, and one may be faster.", "search": "It's the lowest found in 32 tries with the learned potential OrbMol-v2, refined in PBE0-D3(BJ). Only the potential's own saddle, which lies close by, was followed downhill to both sides. ", "check_against_measurements": "This reaction counts as unchecked, as the check had too few cases like it. A check on 9 measured activation energies (of β-hydride elimination from alkyls of B, Al and Ga, and of the decay of SiH4, Si2H6 and GeH4) missed its marks, as only 5 gave a saddle in PBE0. With ωB97M-V added for such saddles, 9 of the same cases give one, and ωB97M-V is off by a mean of 10 kJ/mol (6.3%), and most on Si2H6, whose saddle lies under its products. Its changes between like molecules are 83% off, and too few are clear for a verdict.", "notes": ["In enthalpy the saddle lies below the separate products, so parting those takes more than this barrier."], "from_the_separate_reactants_to_the_saddle_without_tunnelling": {"enthalpy_at_298_K_kJ_per_mol": {"ωB97M-V": 140.5, "PBE0-D3(BJ)": 152.3, "r²SCAN-D4": 151.1, "ωB97M(2)": 146.5, "CCSD(T)": 148.6}, "agreement": "The 5 values agree on its sign. They span 12 kJ/mol, or 8% of ωB97M-V's.", "its_parts_kJ_per_mol": {"ωB97M-V electronic energy": 161.6, "spin–orbit shift": 0.0, "PBE0-D3(BJ) zero-point energy": -22.4, "heating to 298 K": 1.3}, "PBE0-D3(BJ)_entropy_at_298_K_J_per_mol_K": 4, "ωB97M-V_Gibbs_energy_at_1_bar_kJ_per_mol": {"298 K": 139, "500 K": 138, "700 K": 138}, "D3(BJ)_dispersion's_part_of_PBE0's_value_kJ_per_mol": -1.3}, "saddle_in_PBE0-D3(BJ)": {"imaginary_wavenumber_cm⁻¹": 133, "breaking": [{"bond": "C–H", "length_Å": 3.087, "order": 0.0}, {"bond": "Ca–O", "length_Å": 2.362, "order": 0.1}], "forming": [{"bond": "Ca–H", "length_Å": 2.089, "order": 0.47}], "moving_hydrogen's_intrinsic_charge_e": -0.75, "centre's_intrinsic_charge_e": 1.69, "atoms_Å": "Ca 0.000 0.000 0.000; C -2.528 -1.831 2.290; C -1.703 -2.417 1.215; O -0.563 -2.086 0.954; H -1.931 -1.239 2.981; H -3.243 -1.166 1.789; H -3.093 -2.606 2.811; H -2.179 -3.205 0.606; H -2.055 0.366 -0.073; C 3.475 1.300 -1.937; C 2.960 1.553 -0.530; O 1.781 0.887 -0.279; H 2.741 1.632 -2.676; H 3.652 0.233 -2.091; H 4.412 1.834 -2.121; H 2.833 2.640 -0.395; H 3.741 1.250 0.187"}}, "rates": {"method": "Transition-state theory for this one path, with no tunnelling or recrossing. It's capped where the step or its reverse would outrun the collisions of hard spheres 5 Å across. It's the forward rate alone, in the high-pressure limit, so a small molecule at a reactor's pressure can be far slower, and a surface far faster. The rates aren't checked against measurements, and an error of 10 kJ/mol changes one 8-fold at 300 °C. The methods share their entropies, whose error can be tenfold too, and isn't in the spread.", "200 °C": {"log10_of_the_rate_per_s": {"ωB97M-V": -5.2, "PBE0-D3(BJ)": -6.5, "r²SCAN-D4": -6.6, "ωB97M(2)": -5.8, "CCSD(T)": -6.2}, "spread_across_methods_in_powers_of_ten": 1.5, "in_ωB97M-V": {"set_by": "the products' parting", "ΔH_kJ_per_mol": 217, "log10_of_the_prefactor_of_exp(−ΔH/RT)_per_s": 18.8}}, "300 °C": {"log10_of_the_rate_per_s": {"ωB97M-V": -0.9, "PBE0-D3(BJ)": -2.0, "r²SCAN-D4": -2.1, "ωB97M(2)": -1.4, "CCSD(T)": -1.8}, "spread_across_methods_in_powers_of_ten": 1.2, "in_ωB97M-V": {"set_by": "the products' parting", "ΔH_kJ_per_mol": 217, "log10_of_the_prefactor_of_exp(−ΔH/RT)_per_s": 18.9}}, "400 °C": {"log10_of_the_rate_per_s": {"ωB97M-V": 2.1, "PBE0-D3(BJ)": 1.1, "r²SCAN-D4": 1.0, "ωB97M(2)": 1.6, "CCSD(T)": 1.3}, "spread_across_methods_in_powers_of_ten": 1.0, "in_ωB97M-V": {"set_by": "the products' parting", "ΔH_kJ_per_mol": 217, "log10_of_the_prefactor_of_exp(−ΔH/RT)_per_s": 18.9}}}, "species": [{"species": "Ca(OEt)2", "name": "diethoxocalcium", "formula": "C4H10CaO2", "spin": "singlet", "starts_relaxed": {"by the learned potential": 32, "by DFT, until clearly higher": 3}, "in_PBE0-D3(BJ)": {"bonds_to_the_centre": [{"ligand": "OEt", "count": 2, "distances_Å": {"Ca–O": 2.025}, "bond_order": 0.35, "relaxed_force_constant_N_per_m": 236, "ligand's_intrinsic_charge_e": -0.95}], "angles_degrees": {"O–Ca–O": [176]}, "centre's_charge_e": {"intrinsic": 1.9, "Bader": 1.63}, "dipole_moment_D": 0.28, "highest_filled_level_eV": -6.49, "orbital_gap_eV": 5.22, "zero_point_energy_kJ_per_mol": 362.8, "entropy_at_298_K_J_per_mol_K": 443, "strongest_harmonic_infrared_bands_[cm⁻¹,km/mol]": [[540, 260], [1203, 819], [2941, 295], [2957, 131], [3109, 191]], "atoms_Å": "Ca 0.000 0.000 0.000; C -2.926 -2.074 2.187; C -3.016 -1.313 0.875; O -1.801 -0.781 0.494; H -3.896 -2.488 2.475; H -2.214 -2.898 2.101; H -2.585 -1.413 2.988; H -3.403 -1.996 0.100; H -3.774 -0.520 0.981; C 3.498 1.026 -2.100; C 2.927 1.546 -0.792; O 1.744 0.924 -0.453; H 2.789 1.188 -2.916; H 3.695 -0.047 -2.030; H 4.434 1.530 -2.355; H 2.784 2.636 -0.881; H 3.682 1.407 -0.001"}}, {"species": "CaH(OEt)", "name": "ethoxohydridocalcium", "formula": "C2H6CaO", "spin": "singlet", "starts_relaxed": {"by the learned potential": 32, "by DFT, until clearly higher": 2}, "in_PBE0-D3(BJ)": {"bonds_to_the_centre": [{"ligand": "H", "count": 1, "distances_Å": {"Ca–H": 2.054}, "bond_order": 0.55, "relaxed_force_constant_N_per_m": 84, "ligand's_intrinsic_charge_e": -0.71}, {"ligand": "OEt", "count": 1, "distances_Å": {"Ca–O": 1.994}, "bond_order": 0.37, "relaxed_force_constant_N_per_m": 246, "ligand's_intrinsic_charge_e": -0.96}], "angles_degrees": {"H–Ca–O": [153]}, "centre's_charge_e": {"intrinsic": 1.67, "Bader": 1.57}, "dipole_moment_D": 3.23, "highest_filled_level_eV": -5.91, "orbital_gap_eV": 4.52, "zero_point_energy_kJ_per_mol": 190.2, "entropy_at_298_K_J_per_mol_K": 349, "strongest_harmonic_infrared_bands_[cm⁻¹,km/mol]": [[130, 255], [163, 245], [1201, 614], [1261, 211], [2956, 127]], "atoms_Å": "Ca 0.000 0.000 0.000; H -1.146 -1.267 -1.140; C 3.964 0.037 1.162; C 3.015 1.197 0.922; O 1.741 0.771 0.593; H 4.041 -0.585 0.268; H 4.966 0.392 1.420; H 3.602 -0.589 1.981; H 3.427 1.832 0.122; H 2.989 1.827 1.825"}}, {"species": "MeCHO", "name": "acetaldehyde", "formula": "C2H4O", "smiles": "CC=O", "spin": "singlet"}], "run_times": ["search over shapes, conformers and spins, with the learned potential OrbMol-v2, 3 runs (7 to 17 atoms): 18 to 81 s each on 4 vCPUs (AMD EPYC).", "PBE0-D3(BJ) relaxations and vibrations, in the DFT code (17 atoms): 148 s on 8 vCPUs (AMD EPYC).", "single points in four functionals, with PBE0's charges and bond orders, in the DFT code, 2 runs (17 atoms): 90 to 94 s each on 8 vCPUs (AMD EPYC).", "PBE0-D3(BJ) relaxations and vibrations, in the DFT code, 2 runs (7 to 10 atoms): 23 to 82 s each on 4 vCPUs (AMD EPYC).", "single points in four functionals, with PBE0's charges and bond orders, in the DFT code, 2 runs (7 to 10 atoms): 18 to 65 s each on 4 vCPUs (AMD EPYC).", "CCSD(T) in a triple-zeta basis, and MP2 in a quadruple-zeta one, in the DFT code, 2 runs (17 atoms): 187 to 213 s each on 16 vCPUs (AMD EPYC).", "CCSD(T) in a triple-zeta basis, and MP2 in a quadruple-zeta one, in the DFT code (10 atoms): 34 s on 8 vCPUs (AMD EPYC).", "CCSD(T) in a triple-zeta basis, and MP2 in a quadruple-zeta one, in the DFT code (7 atoms): 10 s on 4 vCPUs (AMD EPYC).", "search for the saddle point, with the learned potential OrbMol-v2 (17 atoms): 286 s on 4 vCPUs (AMD EPYC).", "PBE0-D3(BJ) saddle search and vibrations, in the DFT code (17 atoms): 78 s on 8 vCPUs (AMD EPYC)."]}